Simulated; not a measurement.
{"formula": "C15H12Cl2O2", "space_group": "P-1", "property": "refractive index and optical absorption", "method": {"name": "r²SCAN+rVV10 by independent particles, moved to HSE06's gap, without excitons, local fields, phonons or spin–orbit coupling", "program": "dft", "known_error": "In our tests on three crystals of molecules or rare-gas atoms the refractive index was 6 to 9% too high, partly because their relaxed cells are denser than the measured ones."}, "notes": ["Local fields, which are strong in a molecule or a molecular ion, would lower the index most along its bonds, and can halve the birefringence, though they hardly changed a carbonate's.", "The onsets rest on HSE06's gap, which is too narrow in such crystals, and leave out excitons, which lower a real edge and so take back much of that error, or reverse it. In our two tests, that gap lay 0.3 and 0.4 eV above the measured edge of absorption.", "Coordinates of k are in the reciprocal axes of the conventional cell.", "The remaining notes are on the crystal's structure and ground state.", "In a crystal of molecules, the gap in r²SCAN+rVV10 was typically 35 to 45% narrower than by G₀W₀ in our tests."], "values": {"refractive_index_at_long_wavelengths": 1.78, "electronic_permittivity": 3.16, "refractive_index_at_589_nm": 1.82, "refractive_index_at_589_nm_by_polarisation": {"at 56° from b": 1.56, "at 27° from a": 1.89, "at 42° from c": 1.97}, "birefringence_at_long_wavelengths": 0.362, "birefringence_at_589_nm": 0.406, "abbe_number": 25, "onset_of_direct_absorption_at_1_per_μm_eV": 4.79, "onset_above_band_gap_eV": 0.1, "onset_of_direct_absorption_at_10_per_μm_eV": 4.95, "direct_absorption_at_589_nm_per_μm": 0, "efficiency_of_an_ideal_solar_cell_0.5_μm_thick_by_direct_absorption_percent": 0.0}, "structure": {"cell": {"a": 5.912, "b": 8.713, "c": 13.185, "alpha": 91.31, "beta": 94.14, "gamma": 110.33}, "sites": [["C", "2i", 0.0219, 0.3876, 0.3003], ["C", "2i", 0.0654, 0.679, 0.6095], ["C", "2i", 0.0739, 0.5049, 0.7468], ["C", "2i", 0.0951, 0.1014, 0.6324], ["C", "2i", 0.1666, 0.1606, 0.7425], ["C", "2i", 0.1706, 0.9669, 0.882], ["C", "2i", 0.2496, 0.6404, 0.5682], ["C", "2i", 0.254, 0.4591, 0.7057], ["C", "2i", 0.2632, 0.8594, 0.9311], ["C", "2i", 0.267, 0.0416, 0.7948], ["C", "2i", 0.3406, 0.5311, 0.6159], ["C", "2i", 0.351, 0.337, 0.753], ["C", "2i", 0.4496, 0.1026, 0.196], ["C", "2i", 0.4526, 0.8255, 0.8912], ["C", "2i", 0.4582, 1.0062, 0.7567], ["H", "2i", -0.0126, 0.7601, 0.5716], ["H", "2i", 0.0023, 0.156, 0.7771], ["H", "2i", 0.0215, 0.9931, 0.9123], ["H", "2i", 0.1616, 0.356, 0.2656], ["H", "2i", 0.1719, 0.0374, 0.4586], ["H", "2i", 0.1891, 0.8027, 0.9994], ["H", "2i", 0.3207, 0.6938, 0.4985], ["H", "2i", 0.3054, 0.1326, 0.2275], ["H", "2i", 0.4026, 0.3677, 0.8341], ["H", "2i", 0.4827, 0.4986, 0.5838], ["H", "2i", 0.4662, 0.9392, 0.3117], ["H", "2i", 0.5132, 0.3399, 0.7173], ["O", "2i", 0.1352, 0.9877, 0.3864], ["O", "2i", 0.2412, 0.1295, 0.5672], ["Cl", "2i", 0.0332, 0.5694, 0.1376], ["Cl", "2i", 0.4289, 0.3097, 0.0498]], "relaxed_in": "r²SCAN+rVV10", "starting_structure": "a measured one from the Crystallography Open Database"}, "ground_state": {"method": "r²SCAN+rVV10", "program": "dft", "energy_above_hull_meV_per_atom": 187, "magnetic_order": "none"}, "notes_on_the_results": {"notes": ["Every transition is moved up by 0.82 eV, which makes the least direct gap 4.73 eV, as in HSE06. The band gap in HSE06 is 4.69 eV, and without phonons nothing is absorbed between the two.", "The transition across r²SCAN+rVV10's least direct gap, at a point near k = (−0.24, 0.05, 0.21), is forbidden or nearly so: its Kane energy 2|p|²/m is under 0.01 eV. The first transition at that point whose mean Kane energy is 1 eV or more lies 0.59 eV higher.", "Some polarisation reaches 1 per μm at 4.76 eV, and at 5.07 eV all of them do, a spread of 0.31 eV. The first polarisation lies at 36° from c and the last at 50° from a, 86° apart.", "Up to 12 eV, the mean ε₂, smoothed by 0.1 eV, has peaks of 6.0 at 5.9 eV and 1.1 at 7.6 eV.", "The remaining notes are on the crystal's structure and ground state.", "Its volume ends 7% smaller than in the measured structure from which it began. The calculation leaves out thermal and zero-point expansion."]}, "run_times": {"this_property": ["HSE06 single point with band energies (62 atoms, 12 k-points, bands at 8 k-points): 43 s on 32 vCPUs (Intel Xeon).", "r²SCAN+rVV10 single point with independent-particle optics (62 atoms, 30 k-points, 250 bands, k·p interpolation between the k-points): 67 s on 16 vCPUs (Intel Xeon).", "r²SCAN+rVV10 single point with independent-particle optics (62 atoms, 30 k-points, 1 k-point for the optics, 95 empty bands): 49 s on 16 vCPUs (Intel Xeon).", "Together these used 54 vCPU-minutes."]}}